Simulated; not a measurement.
{"formula": "Na3OCl", "space_group": "Pm-3m", "property": "electronic permittivity and Born charges", "method": {"name": "HSE06 perturbation theory, with the ions held, on the structure from r²SCAN", "program": "dft", "known_error": "In our tests of HSE06 on 19 crystals without moments, the electronic permittivity was typically 2% from the measured one, and at worst 35% too low."}, "notes": ["The indices and the reflectance, at normal incidence, hold well below the gap and above the vibrations, and the polarisability is by Clausius and Mossotti's relation.", "Tensors have x along a and y in the plane of a and b, and a Born tensor is that of the atom at its site's listed position, with a row for each direction of the field.", "The structure's stability wasn't tested in HSE06.", "The remaining notes are on the crystal's structure and ground state.", "The gap in r²SCAN is typically 20 to 30% too narrow, by our tests."], "values": {"electronic_permittivity": 2.56, "refractive_index": 1.6, "principal_refractive_indices": [1.599, 1.599, 1.599], "birefringence": 0.0, "reflectance_below_the_gap": 0.053, "electronic_polarisability_Å3_per_formula_unit": 7.27, "electronic_permittivity_tensor": [[2.56, 0, 0], [0, 2.56, 0], [0, 0, 2.56]], "born_charges_e": [{"site": "Na", "mean": 1.02, "tensor": [[0.91, 0, 0], [0, 1.07, 0], [0, 0, 1.07]]}, {"site": "O", "mean": -1.82}, {"site": "Cl", "mean": -1.23}]}, "structure": {"cell": {"a": 4.466}, "sites": [["Na", "3c", 0, 0.5, 0.5], ["O", "1b", 0.5, 0.5, 0.5], ["Cl", "1a", 0, 0, 0]], "relaxed_in": "r²SCAN", "starting_structure": "a measured one from the Crystallography Open Database"}, "ground_state": {"method": "r²SCAN", "program": "dft", "energy_above_hull_meV_per_atom": 7, "magnetic_order": "none"}, "run_times": {"this_property": ["HSE06 single point (5 atoms, 54 k-points): 5 s on 16 vCPUs (AMD EPYC).", "HSE06 DFPT permittivity and Born charges with their ground state (5 atoms, 54 k-points, further k-points of its own for the field's response): 10 s on 16 vCPUs (AMD EPYC).", "Together these used 4.0 vCPU-minutes."]}}